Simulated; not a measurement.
{"formula": "Bi2Ge3Te6", "space_group": "R3m", "property": "surface energy and work function", "of": {"face": "(0 0 0 1)", "terminations": ["Te, with Bi at 1.80 Å, Te at 3.94 Å, Bi at 6.03 Å, Te at 7.85 Å, Ge at 10.00 Å, Te at 11.40 Å and Ge at 13.60 Å beneath it as cut", "Ge, with Te at 1.38 Å, Te at 4.40 Å, Ge at 5.78 Å, Te at 7.98 Å and Ge at 9.38 Å beneath it as cut"]}, "method": {"name": "r²SCAN+rVV10 on a slab", "program": "dft", "known_error": "In our r²SCAN tests, work functions were 0.2 eV too low on average and up to 0.7 (37 faces of 16 crystals), and five elements' mean surface energies within 21% of measurement; compounds' are untested."}, "notes": ["The surface stress is rough: in our test on one face of a metal, it went from 0.8 to 1.9 N/m with the mesh and the thickness.", "Layers, chains or molecules can stay where the learned potential left them, with forces under the limit, so the outer atoms' moves are unsure.", "The cut breaks 19.3 Ge–Te (3.28 Å) bonds per nm², for the two new faces together.", "The slab's two sides differ, so its energy and stress are their means, and any pair of numbers is in the order of the terminations.", "The slab is bare and stoichiometric. A learned potential (PET-OMat) chose its cut and starting positions, from which r²SCAN+rVV10 relaxed it, with its middle held. A reconstruction may have been missed, and no other thickness was tried.", "The values leave out spin–orbit coupling.", "The remaining notes are on the crystal's structure and ground state.", "A real form can lie above another if it is made at high pressure or temperature. DFT can also misrank two forms, as r²SCAN puts rutile above anatase, and hcp Co above bcc."], "caution": "The crystal's structure or ground state is in some doubt; see the notes after the results.", "values": {"mean_surface_energy_J_per_m2": 0.28, "work_function_eV": [3.93, 4.11], "mean_tensile_surface_stress_averaged_over_directions_N_per_m": 0.7, "outer_atoms_move_out_from_slab_middle_A": [{"Te": -0.02}, {"Ge": 0.09}]}, "structure": {"cell": {"a": 4.242, "c": 64.659}, "sites": [["Bi", "3a", 0, 0, 0], ["Bi", "3a", 0, 0, 0.2679], ["Ge", "3a", 0, 0, 0.4504], ["Ge", "3a", 0, 0, 0.5398], ["Ge", "3a", 0, 0, 0.7281], ["Te", "3a", 0, 0, 0.0831], ["Te", "3a", 0, 0, 0.185], ["Te", "3a", 0, 0, 0.3615], ["Te", "3a", 0, 0, 0.6343], ["Te", "3a", 0, 0, 0.8051], ["Te", "3a", 0, 0, 0.9067]], "relaxed_in": "r²SCAN+rVV10", "starting_structure": "a calculated one from the Materials Project", "slab": {"atoms": 11, "thickness_A": 21.6, "surface_cell": {"a": 4.24, "b": 4.24, "gamma": 120.0}}}, "ground_state": {"method": "r²SCAN+rVV10", "program": "dft", "energy_above_hull_meV_per_atom": 58, "magnetic_order": "none"}, "notes_on_the_results": {"notes": ["Another cut of this face gives 0.16 J/m², as the mean of its two sides.", "The remaining notes are on the crystal's structure and ground state.", "Another structure of this formula, one built by analogy with a form of Ge₃As₂Te₆, in space group R-3m, lies 15 meV per atom below the crystal.", "The ground state's bands, in r²SCAN+rVV10, touch or overlap only slightly, and that functional can close a real gap."]}, "run_times": {"this_property": ["The learned potential PET-OMat, first guess at the structure, which DFT may not use (11 atoms): 10 s on 4 vCPUs (Intel Xeon).", "The learned potential PET-OMat, screening and relaxations of candidate slabs, 3 runs (at most 112 atoms): from 67 s (1 face) to 4.6 min (15 faces) on 16 vCPUs, summing to 7.1 min.", "r²SCAN+rVV10 relaxation in a fixed cell, 6 runs (cell with vacuum): from 51 s (11 atoms, 81 k-points, 4 steps) to 93 min (66 atoms, 10 k-points, 8 steps) on 16 vCPUs (AMD EPYC), summing to 3.1 h.", "r²SCAN+rVV10 single point, 9 runs: from 20 s (11 atoms, 169 k-points, cell with vacuum) to 10 min (22 atoms, 399 k-points) on 16 vCPUs (AMD EPYC), summing to 32 min.", "r²SCAN+rVV10 single point (66 atoms, 21 k-points, cell with vacuum): 15 min on 32 vCPUs (AMD EPYC).", "r²SCAN+rVV10 single point with band energies (11 atoms, 169 k-points, bands at 16 k-points, cell with vacuum): 19 s on 16 vCPUs (AMD EPYC).", "Together these used 69 vCPU-hours.", "These runs were for 6 cuts of its faces together."]}}